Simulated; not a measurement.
{"formula": "ZrF4", "space_group": "P2_1/c", "property": "orbital make-up of the electronic states", "method": {"name": "r²SCAN, with Löwdin's projections of the states", "program": "our DFT code", "known_error": "In our tests on 61 crystals, our DFT code and VASP agreed within 0.05 eV on a centre and 1 point on a share nine times in ten, but another choice of orbitals often changes a share by 10 to 60% of itself, and typically moves a centre by 0.1 eV, or by 0.3 for an early metal's d and 0.7 for a metal's p."}, "notes": ["Our DFT code projects the states on free atoms' orbitals, made orthogonal by Löwdin's method, and our own script averages over energy, so counts and shares are approximate.", "A shell's centre is the mean energy of the middle 80% of its filled states, over all its element's atoms, and its marks are the means around their 10% and 90% points. Its count includes its share of the bonds, so a formally empty shell has one too.", "What a shell has below the lowest energy that is counted, as in the 2s bands of N, O and F, is left out, so its count can be short.", "Energies are from the valence-band top, and states are counted down to −12 eV. A shell may have gaps between its marks, so its centre is a mean and needn't be a level. Weight in a distant band can pull a mark far out, and the centre too.", "The shares of the highest filled and the lowest empty state are means over any states that are degenerate with them. Those within 0.3 eV can differ, since a flatter band nearby can outweigh that state.", "The rest of the states lies in shells that aren't named, such as most elements' outer s, or in no orbital, as between the atoms. Most metals' empty p shells aren't projected on, so their neighbours' counts and shares take in part of that weight.", "The remaining notes are on the crystal's structure and ground state.", "The measured crystal that matches it was made under high pressure, and may be only metastable at normal pressure.", "The gap of a halide in r²SCAN is typically 25 to 35% too narrow, by our tests."], "structure": {"cell": {"a": 5.589, "b": 5.602, "c": 7.981, "beta": 105.93}, "sites": [["Zr", "4e", 0.2117, 0.1667, 0.1698], ["F", "4e", 0.0052, 0.0398, 0.7086], ["F", "4e", 0.1413, 0.6579, 0.5214], ["F", "4e", 0.3132, 0.2407, 0.4522], ["F", "4e", 0.4826, 0.0422, 0.7348]], "relaxed_in": "r²SCAN", "starting_structure": "a measured one from the Crystallography Open Database"}, "values": {"filled_shells": {"Zr 4d": {"electrons_per_atom": 1.4, "centre_eV": -3.11, "lower_mark_eV": -4.1, "upper_mark_eV": -1.4}, "F 2p": {"electrons_per_atom": 5.5, "centre_eV": -1.74, "lower_mark_eV": -3.6, "upper_mark_eV": -0.3}}, "shares_within_0.3_eV_of_the_valence_band_top_percent": {"F 2p": 98, "Zr 4d": 1, "the rest": 1}, "shares_within_0.3_eV_of_the_conduction_band_bottom_percent": {"Zr 4d": 90, "F 2p": 8, "the rest": 2}, "shares_of_the_highest_filled_state_percent": {"F 2p": 98, "Zr 4d": 1, "the rest": 1}, "shares_of_the_lowest_empty_state_percent": {"Zr 4d": 92, "F 2p": 6, "the rest": 2}}, "ground_state": {"method": "r²SCAN", "program": "our DFT code", "energy_above_hull_meV_per_atom": 0, "magnetic_order": "none"}, "run_times": {"this_property": ["Our DFT code, r²SCAN single point with density of states (20 atoms, 100 k-points, 880-point k-mesh for the density of states): 23 s on 16 vCPUs (AMD EPYC)."]}}